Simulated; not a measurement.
{"formula": "Mg4B6O13", "space_group": "I-43m", "property": "Pockels effect", "method": {"name": "r²SCAN perturbation theory for χ⁽²⁾, the Raman tensors, the Born charges and the vibrations at Γ, in a clamped cell at 0 K and at low optical frequency", "program": "The DFT code, with our own scripts for combining those by Veithen, Gonze and Ghosez's formula", "known_error": "In our tests on ten bulk crystals with gaps over 1.5 eV in r²SCAN, a main entry was typically 16% from the measured one and 0.6 to 1.3 times it, but three or four times off against films of AlN and GaN, and other entries were rougher."}, "notes": ["r is in Voigt's notation, with x, y and z along a, b and c. Symmetry gives the entries that aren't listed, and all change sign in the inverted crystal.", "Each largest value is over all polarisations of the light and directions of the field. The field's sense, which isn't given, is the one that makes r positive, and its parts' signs follow that.", "A field E changes the refractive index n by −n³rE/2.", "A direction in square brackets is a lattice vector's.", "The remaining notes are on the crystal's structure and ground state.", "The gap in r²SCAN is typically 20 to 30% too narrow, by our tests."], "values": {"largest_r_pm_per_V": 0.43, "largest_n3r_pm_per_V": 1.93, "largest_n3r_over_the_permittivity_along_the_field_pm_per_V": 0.29, "of_the_largest_r": {"light_polarised": "along [111]", "field": "along [111]", "electrons_part_pm_per_V": 0.65, "ions_part_pm_per_V": -0.21, "clamped_permittivity_along_the_field": 6.75, "vibrations_that_give_most": [{"frequency_cm-1": 204, "part_pm_per_V": -0.28, "kinetic_energy": "75% on O and 21% on Mg"}, {"frequency_cm-1": 466, "part_pm_per_V": 0.13, "kinetic_energy": "83% on O and 13% on Mg"}, {"frequency_cm-1": 897, "part_pm_per_V": -0.13, "kinetic_energy": "51% on B and 49% on O"}]}, "r_pm_per_V": {"r41": -0.37}, "electrons_parts_pm_per_V": {"r41": -0.56}, "ions_parts_pm_per_V": {"r41": 0.19}, "refractive_index": 1.648}, "structure": {"cell": {"a": 7.48}, "sites": [["Mg", "8c", 0.1552, 0.1552, 0.1552], ["B", "12d", 0.25, 0.5, 0], ["O", "2a", 0, 0, 0], ["O", "24g", 0.1408, 0.1408, 0.4164]], "relaxed_in": "r²SCAN", "starting_structure": "a guess, made by putting other elements into another crystal's structure, and relaxing or resizing it with learned potentials"}, "ground_state": {"method": "r²SCAN", "program": "dft", "energy_above_hull_meV_per_atom": 19, "magnetic_order": "none"}, "notes_on_the_results": {"notes": ["The electrons' response keeps r²SCAN's own gap, which is about 5.6 eV on its k-mesh, though a mesh can miss the band edges. The cell is clamped, as above its acoustic resonances, so the part that a piezoelectric strain adds is left out.", "The product n³r is largest for about the same light and field as r.", "The ratio of n³r to the clamped permittivity along the field is largest for about the same light and field as r."]}, "run_times": {"this_property": ["r²SCAN DFPT Raman tensors and χ⁽²⁾ with their ground state (23 atoms, 3×3×3 k-mesh, further k-points of its own for the field's response): 25 s on 16 vCPUs (Intel Xeon).", "r²SCAN DFPT Γ-point phonons, permittivity and Born charges with their ground state (23 atoms, 4×4×4 k-mesh, further k-points of its own for the field's response): 23 s on 16 vCPUs (Intel Xeon).", "Together these used 13 vCPU-minutes."]}}